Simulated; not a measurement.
{"formula": "Ti12In3Bi", "space_group": "Pmmm", "property": "relaxed structure and formation energy", "method": {"name": "r²SCAN", "program": "dft", "known_error": "On alloys and other crystals with few anions or none in our tests, it missed measured formation enthalpies by 0.05 eV per atom and volumes by 1.5% on average. Its competing phases and elements may have used any of our builds. Put on one zero, their energies agreed within 0.13 meV per atom in nine of ten, but about one magnetic run in fifty ended in another state."}, "notes": ["A learned potential took the relaxation's first steps, and DFT finished it. No distortion of lower symmetry was looked for, except any that an order of spins or orbitals brings, so the crystal may be unstable against one.", "The values with spin–orbit coupling rest on a further run, with no atom moved and the spins started along c. All the others leave it out.", "The hull is built from a list of measured and predicted phases of these elements, in the same method. Most of those were relaxed by a learned potential and then loosely by DFT, which in a few left the potential's cell as it was.", "In our tests the cohesive energies of 22 transition metals missed by 0.4 eV per atom on average, and a compound carries its elements' errors in proportion.", "Without spin–orbit coupling, which lowers free atoms of Tl, Pb, Bi and Po, the cohesive energy is too high.", "The states at the Fermi level are averaged over about 0.1 eV.", "A label such as Ti1 counts that element's sites, in the structure's order.", "The formation energy is relative to ω-Ti (lower in r²SCAN than its usual form), tetragonal In and rhombohedral Bi.", "Our list of phases has no other structure of this formula, so none was compared.", "r²SCAN can give a metal moments that are too large, or that the real one lacks, and can choose the wrong order."], "caution": "Some of these results are doubtful; see the notes after them.", "values": {"formation_energy_eV_per_atom": -0.186, "energy_above_hull_meV_per_atom": 8, "cohesive_energy_eV_per_atom": 4.29, "band_gap_eV": 0.0, "states_at_fermi_level_per_eV_per_atom": 0.79, "unenhanced_sommerfeld_coefficient_mJ_per_K2_per_mol_of_atoms": 1.86, "density_g_per_cm3": 6.3, "volume_Å3_per_atom": 18.57, "magnetic_order": "ferromagnetic", "kind_of_order_is_decided_in_this_method": false, "net_moment_μB_per_formula_unit": 13.54, "formation_energy_with_spin_orbit_eV_per_atom": -0.181, "band_gap_with_spin_orbit_eV": 0.0, "states_at_fermi_level_with_spin_orbit_per_eV_per_atom": 0.78, "dimensions_of_bonding": 3, "is_polar": false, "nearest_neighbours_Å": {"Ti–Ti": 2.6, "Ti–In": 2.93, "Ti–Bi": 2.97}, "neighbours": {"Ti1 and Ti3": "10 Ti (2 at 2.62 to 2.65 and 8 at 3.20 to 3.24 Å) and 4 In at 2.96 to 2.97 Å", "Ti2 and Ti4": "10 Ti (2 at 2.60 to 2.70 and 8 at 3.24 to 3.28 Å), 2 In at 2.95 Å and 2 Bi at 2.97 Å", "Ti5": "10 Ti (2 at 2.63 to 2.66 and 8 at 3.20 to 3.28 Å), 3 In (1 at 2.93 and 2 at 2.96 Å) and 1 Bi at 3.00 Å", "In1 and In2": "12 Ti at 2.93 to 2.97 Å [icosahedron]", "Bi": "12 Ti (8 at 2.97 and 4 at 3.00 Å) [icosahedron]"}, "lowest_mixture_of_other_formulas": [{"formula": "Ti3In", "space_group": "I4/mmm", "share_of_atoms": 0.75, "formation_energy_eV_per_atom": -0.197, "structure_is_from": "the Materials Project"}, {"formula": "Ti3Bi", "space_group": "C2/m", "share_of_atoms": 0.25, "formation_energy_eV_per_atom": -0.189, "structure_is_from": "our own calculations"}], "energy_above_that_mixture_meV_per_atom": 8}, "structure": {"cell": {"a": 5.296, "b": 5.293, "c": 10.597}, "sites": [["Ti", "2i", 0.2506, 0, 0], ["Ti", "2j", 0.245, 0, 0.5], ["Ti", "2r", 0, 0.5, 0.1252], ["Ti", "2r", 0, 0.5, 0.3729], ["Ti", "4v", 0.5, 0.2483, 0.2461], ["In", "1f", 0.5, 0.5, 0], ["In", "2q", 0, 0, 0.2504], ["Bi", "1h", 0.5, 0.5, 0.5]], "relaxed_in": "r²SCAN", "before_relaxation": {"source": "a calculated one from the Alexandria database", "space_group": "Pmmm", "cell": {"a": 5.257, "b": 5.26, "c": 10.532}, "sites": [["Ti", "2i", 0.2505, 0, 0], ["Ti", "2j", 0.2451, 0, 0.5], ["Ti", "2r", 0, 0.5, 0.1225], ["Ti", "2r", 0, 0.5, 0.3706], ["Ti", "4v", 0.5, 0.2486, 0.2473], ["In", "1f", 0.5, 0.5, 0], ["In", "2q", 0, 0, 0.2503], ["Bi", "1h", 0.5, 0.5, 0.5]]}}, "notes_on_the_results": {"notes": ["The magnetic order is undecided, since the lowest states are too close to rank with confidence."]}, "run_times": {"relaxation_and_ground_state": ["The learned potential PET-MAD, first guess at the structure, which DFT may not use (16 atoms): 11 s on 4 vCPUs (AMD EPYC).", "r²SCAN single point, 2 runs (16 atoms): 18 s (144 k-points, light settings) and 20 s (36 k-points, spin-polarised) on 4 vCPUs (AMD EPYC).", "r²SCAN single point, 59 runs (spin-polarised): from 13 s (32 atoms, 72 k-points, light settings) to 97 s (16 atoms, 144 k-points, light settings) on 16 vCPUs (AMD EPYC), summing to 37 min.", "r²SCAN relaxation, 8 runs (spin-polarised): from 21 s (16 atoms, 144 k-points, 2 steps) to 92 s (32 atoms, 64 k-points, 6 steps) on 16 vCPUs (AMD EPYC), summing to 7.0 min.", "r²SCAN single point, 8 runs (spin-polarised): from 35 s (16 atoms, 144 k-points, light settings) to 12 min (32 atoms, 168 k-points) on 16 vCPUs, summing to 44 min.", "r²SCAN relaxation (32 atoms, 64 k-points, spin-polarised, 6 steps): 15 min on 32 vCPUs (AMD EPYC).", "r²SCAN relaxation (16 atoms, 144 k-points, spin-polarised, 6 steps): 22 min on 16 vCPUs (AMD EPYC).", "r²SCAN single point with band energies, 2 runs (16 atoms, 320 k-points, bands at 162 k-points, spin-polarised): 63 to 95 s each on 16 vCPUs (AMD EPYC).", "r²SCAN single point with density of states, 2 runs (16 atoms, 64 k-points, 512-point k-mesh for the density of states, spin-polarised): 23 to 32 s each on 16 vCPUs (AMD EPYC).", "r²SCAN+SOC single point with density of states (16 atoms, 64 k-points, 512-point k-mesh for the density of states): 81 s on 16 vCPUs (AMD EPYC).", "Together these used 39 vCPU-hours."]}}